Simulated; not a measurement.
{"formula": "V2Ni6Pd", "space_group": "C2/m", "property": "electric field gradients and quadrupole couplings", "method": {"name": "r²SCAN", "program": "our DFT code", "known_error": "In our tests on 74 crystals, 83 quadrupole couplings of various elements lay typically 10% from the measured ones, and within 25% four times in five, though small ones can be far off."}, "notes": ["The gradients are for atoms at rest. Vzz is the tensor's principal value of largest size. A coupling is the size of eQVzz/h, for the isotope's tabulated quadrupole moment Q (Stone, IAEA, INDC(NDS)-0833, 2021). A site's number counts its element's sites in the structure's order.", "The gradient at Pd is what is left of large parts that cancel. In our repeats of gradients over 0.3 × 10²¹ V/m² that passed our other checks, our DFT code's and VASP's sizes differed by over a quarter at 3 of 36 sites of Pd and 12 of 55 of Pt."], "caution": "Some of these results are doubtful; see the notes after them.", "values": {"sites": {"V": {"Vzz_1e21_V_per_m2": 1.19, "asymmetry": 0.01, "Vzz_axis": "at 49° to its shortest bond (to Ni)", "isotope": "51V", "quadrupole_coupling_size_MHz": 1.49, "highest_NQR_line_MHz": 0.32}, "Ni1": {"Vzz_1e21_V_per_m2": 1.38, "asymmetry": 0.89, "isotope": "61Ni", "quadrupole_coupling_size_MHz": 5.39, "highest_NQR_line_MHz": 3.03}, "Ni2": {"Vzz_1e21_V_per_m2": -1.04, "asymmetry": 0.57, "isotope": "61Ni", "quadrupole_coupling_size_MHz": 4.08, "highest_NQR_line_MHz": 2.15}, "Ni3": {"Vzz_1e21_V_per_m2": -2.35, "asymmetry": 0.59, "isotope": "61Ni", "quadrupole_coupling_size_MHz": 9.2, "highest_NQR_line_MHz": 4.86}, "Pd": {"Vzz_1e21_V_per_m2": -10.3, "asymmetry": 0.24, "isotope": "105Pd", "quadrupole_coupling_size_MHz": 165, "highest_NQR_line_MHz": 48.8}}}, "structure": {"cell": {"a": 8.071, "b": 3.518, "c": 7.609, "beta": 108.98}, "sites": [["V", "4i", 0.3199, 0, 0.7625], ["Ni", "4i", 0.0039, 0, 0.3382], ["Ni", "4i", 0.3334, 0, 0.1187], ["Ni", "4i", 0.3341, 0, 0.4462], ["Pd", "2a", 0, 0, 0]], "relaxed_in": "r²SCAN", "starting_structure": "a calculated one from the Alexandria database"}, "ground_state": {"method": "r²SCAN", "program": "our DFT code", "energy_above_hull_meV_per_atom": 46, "magnetic_order": "none"}, "notes_on_the_results": {"notes": ["By Löwdin's projections, V's d orbitals hold 3.94 electrons, and dxy + dx²−y² − (dxz + dyz)/2 − dz² is +0.05, with z along the axis of Vzz. These counts move charge from anions to cations, so they compare only between sites with like neighbours, and to about 0.03 electron. A positive imbalance makes Vzz more positive, but uneven p orbitals, which aren't counted, often outweigh it.", "The gradient at Ni1, Ni2 and Ni3 is less sure than the known error says. In our repeats of gradients over 0.3 × 10²¹ V/m² that passed our other checks, our DFT code's and VASP's sizes differed by over a quarter at 17 of 48 sites of Ni and 12 of 44 of Ir, against 4% of all others.", "At Ni1, Ni2, Ni3 and Pd, a coarser mesh of k-points may change the gradient by up to a quarter, or by 0.04 × 10²¹ V/m² where it is small.", "Where the asymmetry is near 1, Vzz's sign and axis say little."]}, "run_times": {"this_property": ["Our DFT code, r²SCAN single point with electric field gradients, 2 runs (9 atoms): 35 s (1,944 k-points) and 67 s (3,920 k-points) on 16 vCPUs (AMD EPYC).", "Our DFT code, r²SCAN single point (9 atoms, 864 k-points): 18 s on 16 vCPUs (AMD EPYC).", "Together these used 32 vCPU-minutes."]}}